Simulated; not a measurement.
{"formula": "KTb(C2O4)(SO4)·H2O", "space_group": "P2_1/c", "property": "band gap", "method": {"name": "HSE06, without phonons or spin–orbit coupling", "program": "our DFT code", "known_error": "In our tests on crystals other than halides to which it gave 4 to 6 eV, HSE06 missed 14 measured band gaps by 0.4 eV on average, nearly always too narrow, and 28 edges of absorption by as much, either way."}, "notes": ["Real 4f levels can lie within the gap, and absorb light below it.", "The remaining notes are on the crystal's structure and ground state.", "Tb is calculated as trivalent, with its 4f electrons held in the core, so their moment and levels are left out. Its PAW file is pslibrary's, regenerated with an added f projector that was set by agreement with VASP."], "structure": {"cell": {"a": 6.518, "b": 8.478, "c": 14.454, "beta": 112.97}, "sites": [["K", "4e", 0.037, 0.1506, 0.3021], ["Tb", "4e", 0.3302, 0.2441, 0.5854], ["H", "4e", 0.0334, 0.0373, 0.92], ["H", "4e", 0.2679, 0.0341, 0.9159], ["C", "4e", 0.3659, 0.5337, 0.7327], ["C", "4e", 0.4118, 0.0382, 0.7794], ["S", "4e", 0.2632, 0.6656, 0.0274], ["O", "4e", 0.0541, 0.7431, 0.961], ["O", "4e", 0.1751, 0.0936, 0.9435], ["O", "4e", 0.2171, 0.0512, 0.1705], ["O", "4e", 0.2462, 0.006, 0.5027], ["O", "4e", 0.2636, 0.1284, 0.7236], ["O", "4e", 0.3003, 0.6878, 0.1334], ["O", "4e", 0.3479, 0.6088, 0.8036], ["O", "4e", 0.3943, 0.5533, 0.3449], ["O", "4e", 0.4504, 0.7365, 0.0083]], "relaxed_in": "r²SCAN+rVV10", "starting_structure": "a measured one from the Crystallography Open Database"}, "values": {"band_gap_eV": 5.06, "gap_type": "direct", "valence_top_at": "Γ", "conduction_bottom_at": "Γ", "least_direct_gap_eV": 5.06}, "ground_state": {"method": "r²SCAN+rVV10", "program": "our DFT code", "energy_above_hull_meV_per_atom": 15, "band_gap_eV": 3.76, "magnetic_order_without_4f_moments": "none"}, "notes_on_the_results": {"notes": ["The remaining notes are on the crystal's structure and ground state.", "Tb's filled 4f level can really lie above the anions' bands, and narrow the gap greatly. Tb₂O₃'s measured optical gap is 3.8 eV (quoted by Gillen et al., arXiv:1208.0503), while in our test HSE06 gave 5.1 with Tb's 4f shell frozen."]}, "run_times": {"this_property": ["Our DFT code, HSE06 single point with band energies (64 atoms, 8 k-points, bands at 4 k-points): 3.8 min on 32 vCPUs (AMD EPYC)."]}}